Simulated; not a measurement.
{"series": "Core levels of the products of the adsorption of Hacac on wurtzite ZnO(10-10)", "what_changes": "how the surface is ended", "about": "These values are gathered from the members' own records, and the series may have further members that aren't given here. A pair of members is compared in the methods that have both. The methods disagree on it if two put it in opposite orders, each by more than any stated margin, and it's otherwise too close to tell if one is within that margin. Signs are counted likewise. A percentage is null where the mean size is within the margin. Agreement between methods doesn't show that they're right.", "quantities": [{"quantity": "O 1s binding energy from the clean face's vacuum level, in eV", "methods_and_checks": ["Plane-wave PAW DFT in VASP 6.6.1, as the difference of total energies with and without a core hole, corrected on a surface for the hole's periodic images. Each functional takes the same structure, which r²SCAN+rVV10 in our DFT code relaxed, mostly from a learned potential's proposal. Each element's binding energies are tied to one measured line, so the functionals' agreement on their size shows little, and it's their changes between members that test them. The runs have a frozen core, and on our test molecules r²SCAN's 2p shifts of Al, Si, P and S were on average 6 to 7% larger than all-electron PySCF's, by up to 0.6 eV, and some metals' were off by as large a share or more. A small shift whose initial- and final-state parts nearly cancel can be off by a larger one. A member with unlike atoms of an element gives the sort that its note names. Unless the quantity names an element, that atom can be of another element from one member to the next, as the one that binds comes first. Outside metals each face has its own zero, its vacuum level, so a change of binding energy between faces includes that of their potentials, and spectra wouldn't show it as it stands. Members can differ in their site and coverage, and their own records have the known errors."], "members": [{"member": "bare wurtzite ZnO(10-10)", "note": "1s of O in C5H7O2, bonded to C, and to Zn of the surface", "r²SCAN": 536.89, "HSE06": 536.84, "PBEsol": 536.92}, {"member": "fluorinated wurtzite ZnO(10-10), with 11.9 F per nm²", "note": "1s of O in C5H7O2, bonded to C, and to 2 Zn of the surface; its sort is unchecked against measurements", "r²SCAN": 538.1, "HSE06": 538.15, "PBEsol": 538.03}, {"member": "hydroxylated wurtzite ZnO(10-10), with 3.0 terminal OH, 3.0 bridging OH and 3.0 H₂O per nm²", "note": "1s of O in C5H7O2, bonded to C, and to Zn of the surface", "r²SCAN": 535.98, "HSE06": 535.97, "PBEsol": 535.97}], "agreement": {"margin": 0.1, "all methods": {"on_each_member's_sign": {"agree": 3, "disagree": 0}, "on_each_pair's_order": {"agree": 3, "disagree": 0}}, "HSE06 against r²SCAN": {"on_each_member's_sign": {"agree": 3, "disagree": 0}, "on_each_pair's_order": {"agree": 3, "disagree": 0}, "mean_difference": -0.00333, "mean_absolute_difference_as_percent_of_the_mean_size": 0.0, "mean_absolute_difference_in_changes_between_members_as_percent_of_their_mean_size": 4.7}, "PBEsol against r²SCAN": {"on_each_member's_sign": {"agree": 3, "disagree": 0}, "on_each_pair's_order": {"agree": 3, "disagree": 0}, "mean_difference": -0.0167, "mean_absolute_difference_as_percent_of_the_mean_size": 0.0, "mean_absolute_difference_in_changes_between_members_as_percent_of_their_mean_size": 4.7}}}, {"quantity": "shift from free Hacac's O bonded to C, in eV", "methods_and_checks": ["Plane-wave PAW DFT in VASP 6.6.1, as the difference of total energies with and without a core hole, corrected on a surface for the hole's periodic images. Each functional takes the same structure, which r²SCAN+rVV10 in our DFT code relaxed, mostly from a learned potential's proposal. Each element's binding energies are tied to one measured line, so the functionals' agreement on their size shows little, and it's their changes between members that test them. The runs have a frozen core, and on our test molecules r²SCAN's 2p shifts of Al, Si, P and S were on average 6 to 7% larger than all-electron PySCF's, by up to 0.6 eV, and some metals' were off by as large a share or more. A small shift whose initial- and final-state parts nearly cancel can be off by a larger one. A member with unlike atoms of an element gives the sort that its note names. Unless the quantity names an element, that atom can be of another element from one member to the next, as the one that binds comes first. Outside metals each face has its own zero, its vacuum level, so a change of binding energy between faces includes that of their potentials, and spectra wouldn't show it as it stands. Members can differ in their site and coverage, and their own records have the known errors."], "members": [{"member": "bare wurtzite ZnO(10-10)", "note": "1s of O in C5H7O2, bonded to C, and to Zn of the surface; counted from free Hacac's O bonded to C", "r²SCAN": -0.32, "HSE06": -0.34, "PBEsol": -0.41}, {"member": "fluorinated wurtzite ZnO(10-10), with 11.9 F per nm²", "note": "1s of O in C5H7O2, bonded to C, and to 2 Zn of the surface; counted from free Hacac's O bonded to C; its sort is unchecked against measurements", "r²SCAN": 0.89, "HSE06": 0.96, "PBEsol": 0.7}, {"member": "hydroxylated wurtzite ZnO(10-10), with 3.0 terminal OH, 3.0 bridging OH and 3.0 H₂O per nm²", "note": "1s of O in C5H7O2, bonded to C, and to Zn of the surface; counted from free Hacac's O bonded to C", "r²SCAN": -1.23, "HSE06": -1.22, "PBEsol": -1.36}], "agreement": {"margin": 0.1, "all methods": {"on_each_member's_sign": {"agree": 3, "disagree": 0}, "on_each_pair's_order": {"agree": 3, "disagree": 0}}, "HSE06 against r²SCAN": {"on_each_member's_sign": {"agree": 3, "disagree": 0}, "on_each_pair's_order": {"agree": 3, "disagree": 0}, "mean_difference": 0.02, "mean_absolute_difference_as_percent_of_the_mean_size": 4.1, "mean_absolute_difference_in_changes_between_members_as_percent_of_their_mean_size": 4.2}, "PBEsol against r²SCAN": {"on_each_member's_sign": {"agree": 3, "disagree": 0}, "on_each_pair's_order": {"agree": 3, "disagree": 0}, "mean_difference": -0.137, "mean_absolute_difference_as_percent_of_the_mean_size": 16.8, "mean_absolute_difference_in_changes_between_members_as_percent_of_their_mean_size": 4.7}}}, {"quantity": "C 1s binding energy from the clean face's vacuum level, in eV", "methods_and_checks": ["Plane-wave PAW DFT in VASP 6.6.1, as the difference of total energies with and without a core hole, corrected on a surface for the hole's periodic images. Each functional takes the same structure, which r²SCAN+rVV10 in our DFT code relaxed, mostly from a learned potential's proposal. Each element's binding energies are tied to one measured line, so the functionals' agreement on their size shows little, and it's their changes between members that test them. The runs have a frozen core, and on our test molecules r²SCAN's 2p shifts of Al, Si, P and S were on average 6 to 7% larger than all-electron PySCF's, by up to 0.6 eV, and some metals' were off by as large a share or more. A small shift whose initial- and final-state parts nearly cancel can be off by a larger one. A member with unlike atoms of an element gives the sort that its note names. Unless the quantity names an element, that atom can be of another element from one member to the next, as the one that binds comes first. Outside metals each face has its own zero, its vacuum level, so a change of binding energy between faces includes that of their potentials, and spectra wouldn't show it as it stands. Members can differ in their site and coverage, and their own records have the known errors."], "members": [{"member": "bare wurtzite ZnO(10-10)", "note": "1s of C in C5H7O2, bonded to O and 2 C; its own record has a doubt. Its energy was slow to settle, probably as electrons drifted into a level that the hole pulls down, so every functional's value may include some or all of that transfer.", "HSE06": 292.29, "PBEsol": 291.89}, {"member": "fluorinated wurtzite ZnO(10-10), with 11.9 F per nm²", "note": "1s of C in C5H7O2, bonded to O and 2 C; its sort is unchecked against measurements", "r²SCAN": 293.1, "HSE06": 293.44, "PBEsol": 292.9}, {"member": "hydroxylated wurtzite ZnO(10-10), with 3.0 terminal OH, 3.0 bridging OH and 3.0 H₂O per nm²", "note": "1s of C in C5H7O2, bonded to O and 2 C; its own record has a doubt. Its energy was slow to settle, probably as electrons drifted into a level that the hole pulls down, so every functional's value may include some or all of that transfer.", "r²SCAN": 291.62, "HSE06": 291.91, "PBEsol": 291.47}]}, {"quantity": "shift from free Hacac's C bonded to O and 2 C, in eV", "methods_and_checks": ["Plane-wave PAW DFT in VASP 6.6.1, as the difference of total energies with and without a core hole, corrected on a surface for the hole's periodic images. Each functional takes the same structure, which r²SCAN+rVV10 in our DFT code relaxed, mostly from a learned potential's proposal. Each element's binding energies are tied to one measured line, so the functionals' agreement on their size shows little, and it's their changes between members that test them. The runs have a frozen core, and on our test molecules r²SCAN's 2p shifts of Al, Si, P and S were on average 6 to 7% larger than all-electron PySCF's, by up to 0.6 eV, and some metals' were off by as large a share or more. A small shift whose initial- and final-state parts nearly cancel can be off by a larger one. A member with unlike atoms of an element gives the sort that its note names. Unless the quantity names an element, that atom can be of another element from one member to the next, as the one that binds comes first. Outside metals each face has its own zero, its vacuum level, so a change of binding energy between faces includes that of their potentials, and spectra wouldn't show it as it stands. Members can differ in their site and coverage, and their own records have the known errors."], "members": [{"member": "bare wurtzite ZnO(10-10)", "note": "1s of C in C5H7O2, bonded to O and 2 C; counted from free Hacac's C bonded to O and 2 C (the mean of 2 such atoms, at 292.87 eV in r²SCAN); its own record has a doubt. Its energy was slow to settle, probably as electrons drifted into a level that the hole pulls down, so every functional's value may include some or all of that transfer.", "HSE06": -0.75, "PBEsol": -0.96}, {"member": "fluorinated wurtzite ZnO(10-10), with 11.9 F per nm²", "note": "1s of C in C5H7O2, bonded to O and 2 C; counted from free Hacac's C bonded to O and 2 C (the mean of 2 such atoms, at 292.87 eV in r²SCAN); its sort is unchecked against measurements", "r²SCAN": 0.23, "HSE06": 0.39, "PBEsol": 0.05}, {"member": "hydroxylated wurtzite ZnO(10-10), with 3.0 terminal OH, 3.0 bridging OH and 3.0 H₂O per nm²", "note": "1s of C in C5H7O2, bonded to O and 2 C; counted from free Hacac's C bonded to O and 2 C (the mean of 2 such atoms, at 292.87 eV in r²SCAN); its own record has a doubt. Its energy was slow to settle, probably as electrons drifted into a level that the hole pulls down, so every functional's value may include some or all of that transfer.", "r²SCAN": -1.25, "HSE06": -1.14, "PBEsol": -1.38}]}, {"quantity": "shift from free Hacac's C bonded to H and 2 C, in eV", "methods_and_checks": ["Plane-wave PAW DFT in VASP 6.6.1, as the difference of total energies with and without a core hole, corrected on a surface for the hole's periodic images. Each functional takes the same structure, which r²SCAN+rVV10 in our DFT code relaxed, mostly from a learned potential's proposal. Each element's binding energies are tied to one measured line, so the functionals' agreement on their size shows little, and it's their changes between members that test them. The runs have a frozen core, and on our test molecules r²SCAN's 2p shifts of Al, Si, P and S were on average 6 to 7% larger than all-electron PySCF's, by up to 0.6 eV, and some metals' were off by as large a share or more. A small shift whose initial- and final-state parts nearly cancel can be off by a larger one. A member with unlike atoms of an element gives the sort that its note names. Unless the quantity names an element, that atom can be of another element from one member to the next, as the one that binds comes first. Outside metals each face has its own zero, its vacuum level, so a change of binding energy between faces includes that of their potentials, and spectra wouldn't show it as it stands. Members can differ in their site and coverage, and their own records have the known errors."], "members": [{"member": "bare wurtzite ZnO(10-10)", "note": "1s of C in C5H7O2, bonded to H and 2 C; counted from free Hacac's C bonded to H and 2 C", "r²SCAN": -0.73, "HSE06": -0.71, "PBEsol": -0.8}, {"member": "fluorinated wurtzite ZnO(10-10), with 11.9 F per nm²", "note": "1s of C in C5H7O2, bonded to H and 2 C; counted from free Hacac's C bonded to H and 2 C; its sort is unchecked against measurements", "r²SCAN": 0.3, "HSE06": 0.41, "PBEsol": 0.15}, {"member": "hydroxylated wurtzite ZnO(10-10), with 3.0 terminal OH, 3.0 bridging OH and 3.0 H₂O per nm²", "note": "1s of C in C5H7O2, bonded to H and 2 C; counted from free Hacac's C bonded to H and 2 C", "r²SCAN": -1.23, "HSE06": -1.18, "PBEsol": -1.33}], "agreement": {"margin": 0.1, "all methods": {"on_each_member's_sign": {"agree": 3, "disagree": 0}, "on_each_pair's_order": {"agree": 3, "disagree": 0}}, "HSE06 against r²SCAN": {"on_each_member's_sign": {"agree": 3, "disagree": 0}, "on_each_pair's_order": {"agree": 3, "disagree": 0}, "mean_difference": 0.06, "mean_absolute_difference_as_percent_of_the_mean_size": 8.0, "mean_absolute_difference_in_changes_between_members_as_percent_of_their_mean_size": 5.9}, "PBEsol against r²SCAN": {"on_each_member's_sign": {"agree": 3, "disagree": 0}, "on_each_pair's_order": {"agree": 3, "disagree": 0}, "mean_difference": -0.107, "mean_absolute_difference_as_percent_of_the_mean_size": 14.2, "mean_absolute_difference_in_changes_between_members_as_percent_of_their_mean_size": 5.2}}}, {"quantity": "shift from free Hacac's C bonded to 3 H and C, in eV", "methods_and_checks": ["Plane-wave PAW DFT in VASP 6.6.1, as the difference of total energies with and without a core hole, corrected on a surface for the hole's periodic images. Each functional takes the same structure, which r²SCAN+rVV10 in our DFT code relaxed, mostly from a learned potential's proposal. Each element's binding energies are tied to one measured line, so the functionals' agreement on their size shows little, and it's their changes between members that test them. The runs have a frozen core, and on our test molecules r²SCAN's 2p shifts of Al, Si, P and S were on average 6 to 7% larger than all-electron PySCF's, by up to 0.6 eV, and some metals' were off by as large a share or more. A small shift whose initial- and final-state parts nearly cancel can be off by a larger one. A member with unlike atoms of an element gives the sort that its note names. Unless the quantity names an element, that atom can be of another element from one member to the next, as the one that binds comes first. Outside metals each face has its own zero, its vacuum level, so a change of binding energy between faces includes that of their potentials, and spectra wouldn't show it as it stands. Members can differ in their site and coverage, and their own records have the known errors."], "members": [{"member": "bare wurtzite ZnO(10-10)", "note": "1s of C in C5H7O2, bonded to 3 H and C; counted from free Hacac's C bonded to 3 H and C (the mean of 2 such atoms, at 291.05 eV in r²SCAN, which lie from 290.88 to 291.21)", "r²SCAN": -0.78, "HSE06": -0.73, "PBEsol": -0.86}, {"member": "fluorinated wurtzite ZnO(10-10), with 11.9 F per nm²", "note": "1s of C in C5H7O2, bonded to 3 H and C; counted from free Hacac's C bonded to 3 H and C (the mean of 2 such atoms, at 291.05 eV in r²SCAN, which lie from 290.88 to 291.21); its sort is unchecked against measurements", "r²SCAN": -0.13, "HSE06": -0.03, "PBEsol": -0.27}, {"member": "hydroxylated wurtzite ZnO(10-10), with 3.0 terminal OH, 3.0 bridging OH and 3.0 H₂O per nm²", "note": "1s of C in C5H7O2, bonded to 3 H and C; counted from free Hacac's C bonded to 3 H and C (the mean of 2 such atoms, at 291.05 eV in r²SCAN, which lie from 290.88 to 291.21)", "r²SCAN": -1.06, "HSE06": -0.98, "PBEsol": -1.17}], "agreement": {"margin": 0.1, "all methods": {"on_each_member's_sign": {"agree": 2, "disagree": 0, "too_close_to_tell": 1}, "on_each_pair's_order": {"agree": 3, "disagree": 0}}, "HSE06 against r²SCAN": {"on_each_member's_sign": {"agree": 2, "disagree": 0, "too_close_to_tell": 1}, "on_each_pair's_order": {"agree": 3, "disagree": 0}, "mean_difference": 0.0767, "mean_absolute_difference_as_percent_of_the_mean_size": 11.7, "mean_absolute_difference_in_changes_between_members_as_percent_of_their_mean_size": 5.4}, "PBEsol against r²SCAN": {"on_each_member's_sign": {"agree": 3, "disagree": 0}, "on_each_pair's_order": {"agree": 3, "disagree": 0}, "mean_difference": -0.11, "mean_absolute_difference_as_percent_of_the_mean_size": 16.8, "mean_absolute_difference_in_changes_between_members_as_percent_of_their_mean_size": 6.5}}}, {"quantity": "shift from the substrate's own line, of a surface atom that the species has changed, in eV", "methods_and_checks": ["Plane-wave PAW DFT in VASP 6.6.1, as the difference of total energies with and without a core hole, corrected on a surface for the hole's periodic images. Each functional takes the same structure, which r²SCAN+rVV10 in our DFT code relaxed, mostly from a learned potential's proposal. Each element's binding energies are tied to one measured line, so the functionals' agreement on their size shows little, and it's their changes between members that test them. The runs have a frozen core, and on our test molecules r²SCAN's 2p shifts of Al, Si, P and S were on average 6 to 7% larger than all-electron PySCF's, by up to 0.6 eV, and some metals' were off by as large a share or more. A small shift whose initial- and final-state parts nearly cancel can be off by a larger one. A member with unlike atoms of an element gives the sort that its note names. Unless the quantity names an element, that atom can be of another element from one member to the next, as the one that binds comes first. Outside metals each face has its own zero, its vacuum level, so a change of binding energy between faces includes that of their potentials, and spectra wouldn't show it as it stands. Members can differ in their site and coverage, and their own records have the known errors."], "members": [{"member": "bare wurtzite ZnO(10-10)", "note": "2p3/2 of surface Zn bonded to 3 O, and to 2 O of the species", "r²SCAN": 0.37, "HSE06": 0.38, "PBEsol": 0.33}, {"member": "fluorinated wurtzite ZnO(10-10), with 11.9 F per nm²", "note": "2p3/2 of surface Zn bonded to O and 2 F, and to O of the species; its sort is unchecked against measurements", "r²SCAN": -0.02, "HSE06": -0.06, "PBEsol": -0.05}, {"member": "hydroxylated wurtzite ZnO(10-10), with 3.0 terminal OH, 3.0 bridging OH and 3.0 H₂O per nm²", "note": "2p3/2 of surface Zn bonded to 4 O, and to 2 O of the species", "r²SCAN": 0.1, "HSE06": 0.1, "PBEsol": 0.04}], "agreement": {"margin": 0.1, "all methods": {"on_each_member's_sign": {"agree": 1, "disagree": 0, "too_close_to_tell": 2}, "on_each_pair's_order": {"agree": 2, "disagree": 0, "too_close_to_tell": 1}}, "HSE06 against r²SCAN": {"on_each_member's_sign": {"agree": 1, "disagree": 0, "too_close_to_tell": 2}, "on_each_pair's_order": {"agree": 3, "disagree": 0}, "mean_difference": -0.01, "mean_absolute_difference_as_percent_of_the_mean_size": 10.2, "mean_absolute_difference_in_changes_between_members_as_percent_of_their_mean_size": 12.8}, "PBEsol against r²SCAN": {"on_each_member's_sign": {"agree": 1, "disagree": 0, "too_close_to_tell": 2}, "on_each_pair's_order": {"agree": 2, "disagree": 0, "too_close_to_tell": 1}, "mean_difference": -0.0433, "mean_absolute_difference_as_percent_of_the_mean_size": 26.5, "mean_absolute_difference_in_changes_between_members_as_percent_of_their_mean_size": 7.7}}}]}